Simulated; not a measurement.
{"formula": "Ca3MnO4", "space_group": "Pmmm", "property": "magnetic ordering temperature, exchange couplings and magnons", "method": {"name": "r²SCAN+U (U = 1.7 eV on Mn) fit to collinear orders' energies, with a classical Monte Carlo", "program": "The DFT code and UppASD 6.0.2", "known_error": "On oxides and fluorides with a U it was mostly too low, and came within a quarter of the measured ordering temperature for 7 of 9 in our first test but only 1 of 11 in a second, where it gave 0.1 to 2 times the measured one, and it was far too high for a ferromagnetic iodide."}, "notes": ["The couplings are from the energies of collinear orders, with the relaxed crystal held. 18 runs were made, in cells of up to 32 atoms. The k-meshes have 24 to 48 points.", "The magnons are from linear spin-wave theory without anisotropy.", "The Curie–Weiss temperature is much rougher than an ordering temperature, and can have the wrong sign where couplings compete.", "A coupling's neighbours are the number of such pairs that an atom of its first site has, on average.", "With the same couplings, quantum spins S would have mean-field and Curie–Weiss temperatures (S + 1)/S times as large as these classical ones.", "With a U the couplings and magnons may still be too strong. Classical spins order too low, which can hide that in the temperature.", "The remaining notes are on the crystal's structure and ground state.", "In our tests on oxides of divalent Mn or Ni, the gap in r²SCAN with a U was mostly too narrow, by up to 1.8 eV.", "r²SCAN+U can choose the wrong magnetic order, or give one to a crystal that really has none."], "structure": {"cell": {"a": 3.324, "b": 4.726, "c": 6.64}, "sites": [["Ca", "1a", 0, 0, 0], ["Ca", "2t", 0.5, 0.5, 0.2563], ["Mn", "1c", 0, 0, 0.5], ["O", "1e", 0, 0.5, 0], ["O", "1g", 0, 0.5, 0.5], ["O", "2s", 0.5, 0, 0.2617]], "relaxed_in": "r²SCAN+U (U = 1.7 eV on Mn)", "starting_structure": "a calculated one from the Open Quantum Materials Database"}, "values": {"neel_temperature_K": 20, "mean_field_temperature_K": 48, "curie_weiss_temperature_K": -49, "model_keeps_the_order": true, "magnon_bandwidth_meV": 5.0, "fastest_magnon_speed_km_per_s": 3.3, "slowest_magnon_speed_km_per_s": 0.64, "mean_spins_with_what_they_induce_μB": {"Mn": 5.0}, "chief_couplings": [{"pair": "Mn–Mn", "distance_Å": 3.32, "neighbours": 2, "spins": "opposed", "J_meV": -0.92}, {"pair": "Mn–Mn", "distance_Å": 4.73, "neighbours": 2, "spins": "opposed", "J_meV": -5.31}, {"pair": "Mn–Mn", "distance_Å": 6.64, "neighbours": 2, "spins": "opposed", "J_meV": -0.1}, {"pair": "Mn–Mn", "distance_Å": 6.64, "neighbours": 2, "spins": "parallel", "J_meV": -0.07}]}, "ground_state": {"method": "r²SCAN+U", "program": "dft", "energy_above_hull_meV_per_atom": 21, "magnetic_order": "antiferromagnetic"}, "notes_on_the_results": {"notes": ["They are fitted to E = −Σ J e·e over pairs of unit vectors, so a positive J favours parallel spins. There are 6 couplings, out to 7.4 Å, which take in those of longer bonds. Of the couplings, 2 are too small to tell from none, and taken as none. The fit misses the energies by 0.06 meV per spin, where those energies span 13 meV per spin.", "All of one atom's couplings add up to: Mn +12.5 meV. In such a sum each counts as positive where it favours this order. In the model, parallel spins lie 13 meV per spin above this order, with the structure held.", "In the model this order is stable against every small turn, so no spiral, canting or other order lies lower."]}, "run_times": {"this_property": ["r²SCAN+U single point, 18 runs (spin-polarised): from 10 s (16 atoms, 48 k-points) to 28 s (32 atoms, 24 k-points) on 4 vCPUs (AMD EPYC), summing to 4.9 min.", "UppASD, classical Heisenberg Monte Carlo temperature scan with the model's ground state and spin waves (2 spins and 8 couplings per cell, supercells of some thousands of spins): 31 s on 16 vCPUs (AMD EPYC).", "Together these used 28 vCPU-minutes."]}}